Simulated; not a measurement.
{"formula": "LaPdAs", "space_group": "P6_3/mmc", "property": "phonon-limited electrical resistivity", "method": {"name": "An attempt at harmonic phonons and their coupling to the electrons by linear response in r²SCAN, without spin–orbit coupling, and then at the Boltzmann equation, whose result our own script scales to the converged plasma energy", "program": "dft"}, "notes": ["The DFT code relaxed the crystal again in r²SCAN, where its volume is the same. Linear response gave its harmonic phonons and their coupling to the electrons, on a mesh that stands for a supercell 13 Å wide. The electrons' smearing of 0.4 eV, with which the phonons were calculated, can hide a weak charge-density wave. For the sums over the Fermi surface, the phonons and their coupling were interpolated onto a much denser mesh."], "caution": "Some of these results are doubtful; see the notes after them.", "structure": {"cell": {"a": 4.407, "c": 8.007}, "sites": [["La", "2a", 0, 0, 0], ["Pd", "2c", "1/3", "2/3", 0.25], ["As", "2d", "1/3", "2/3", 0.75]], "relaxed_in": "r²SCAN", "starting_structure": "a calculated one from the Materials Project"}, "values": {"resistivity_300K_microohm_cm": null}, "ground_state": {"method": "r²SCAN", "program": "dft", "energy_above_hull_meV_per_atom": 0, "magnetic_order": "none"}, "notes_on_the_results": {"notes": ["No value is given. It is a semimetal or a poor metal, with a plasma energy of 1.1 eV in r²SCAN, whose few carriers depend too much on the functional and the mesh.", "The run's numbers follow all the same. They may be far off.", "By the Boltzmann equation, phonons give a perfect crystal 100 μΩ cm at 300 K, as the inverse of its mean conductivity. It is 72.9 in the plane of a and b, and 407 along c.", "Carriers, in r²SCAN: a plasma energy of 1.05 eV, 0.11 states per eV per atom at the Fermi level, and a root mean square speed of 0.29 × 10⁶ m/s. The plasma energy is a root mean square over directions. It is 1.23 in the plane of a and b, and 0.519 along c.", "Scattering: λ = 0.12, and λ_tr = 0.13 with each collision counted by how much it turns the current. Half of λ_tr comes from phonons under 11.5 meV. The lifetime, by Drude's formula, is 44.1 fs.", "In μΩ cm, the resistivity is 1207 λ_tr over the square of the plasma energy in eV, times 0.98 for how fully 300 K excites the phonons, and times 0.73 for the rest: the current favours the states that scatter least, and the bands change within kT of the Fermi level. With only the temperature and the phonons' excitation changed, as in Ziman's formula, it rises by 0.347% per K at 300 K, and falls to 20 μΩ cm at 77 K, where that formula errs high. Half of the resistivity at 77 K comes from phonons under 10.8 meV.", "The mean free path, weighted by the current, is 28.0 nm. A square wire 8 nm wide along the best of three directions at right angles would have 203 μΩ cm, if its walls scatter every electron diffusely. Wires in other directions may differ: in our two tests on cubic metals, they gave up to 7% more in NiAl, and about twice as much in ReO₃.", "By Drude's formula, the resistivity is scaled from the plasma energy on the Fermi surface's mesh to the converged one. The mean free path isn't scaled, and its change with the mesh isn't given. With an eighth of the points on the mesh for the Fermi surface, the resistivity comes out 11% lower, and changes by up to 11% along single directions, and the wire's differs by 14%. That is usually mostly the coarser mesh's own error, and no error bar. The density of states on the mesh for the Fermi surface is 7% below the converged one, so λ is probably about as much too low. The figure that is given for the states at the Fermi level is the converged one, and not the mesh's. The phonons' own mesh wasn't refined. At q = (0.5, 0, 0) and q = (0.5, 0, 0.5) in the reciprocal axes of the cell that is given, where a distortion would double the primitive cell, the phonons are merely interpolated, so an instability there could be missed."], "on_the_method": {"known_error": "In our tests it gave 0.35 to 1.6 times the measured resistivities of 37 compounds, and typically 0.85 times. Those runs had passed the checks that this one failed."}}, "run_times": {"this_property": ["r²SCAN single point, 2 runs (6 atoms): 8 s (75 k-points) and 16 s (726 k-points) on 4 vCPUs (AMD EPYC).", "r²SCAN relaxation (6 atoms, 405 k-points, 2 steps): 14 s on 4 vCPUs (AMD EPYC).", "r²SCAN DFPT electron–phonon coupling with its ground state, Boltzmann resistivity and Eliashberg equations (6 atoms, 486 k-points, 18-point q-mesh, 3,888-point fine k- and q-mesh): 46 min on 60 vCPUs (Intel Xeon).", "Together these used 46 vCPU-hours."]}}